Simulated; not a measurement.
{"formula": "AgScP2Se6", "space_group": "P-31c", "property": "doping limits", "method": {"name": "r²SCAN+rVV10 supercells of the charged native defects, at one k-point, corrected for their size, and set against HSE06's band edges", "program": "VASP 6.6.1, with our DFT code for the band edges and the permittivity, and pydefect 0.10.1 for the correction", "known_error": "Where two crystals' limits differed by 0.75 eV or more, the one with the lower value had reached the higher measured carrier density in 26 of 26 p-type pairs, mostly against three oxides, and 36 of 47 n-type ones, and in wide gaps the limits can be too hopeful by 0.7 eV or more."}, "notes": ["A limit is the Fermi level at which the first of these native defects costs nothing, and says nothing of whether a dopant dissolves or is shallow.", "The remaining notes are on the crystal's structure and ground state.", "r²SCAN+rVV10 puts Cu's and Ag's filled d levels too high, so such a compound's gap is typically 0.6 to 1.1 eV too narrow, and can close."], "values": {"host_band_gap_eV": 2.39, "p_type_limit_above_valence_band_eV": -0.07, "n_type_limit_below_conduction_band_eV": null, "growth_for_these_limits": "the best for each doping"}, "structure": {"cell": {"a": 6.465, "c": 13.42}, "sites": [["Ag", "2c", "1/3", "2/3", 0.25], ["Sc", "2a", 0, 0, 0.25], ["P", "4f", "1/3", "2/3", 0.6668], ["Se", "12i", 0.0212, 0.3308, 0.6194]], "relaxed_in": "r²SCAN+rVV10", "starting_structure": "a calculated one from the Materials Project"}, "ground_state": {"method": "r²SCAN+rVV10", "program": "our DFT code", "energy_above_hull_meV_per_atom": 0, "magnetic_order": "none"}, "notes_on_the_results": {"notes": ["The limits are from vacancies of Ag, Sc, P and Se; the vacancy of a whole P₂Se₆ group; interstitial Ag, Sc, P and Se; the antisites Sc on Ag, Sc on P, Sc on Se, Ag on Sc, Ag on P, Ag on Se, P on Sc, P on Ag, P on Se, Se on Sc, Se on Ag and Se on P. Net charges are in brackets, with any spin. The elements' usual charges are no guide here, so each is taken with its electrons paired at growing charges of both signs, up to one that is too great for it, and beyond 4 only as far as its ions' full charges lead. One that involves only Sc keeps its usual charge, though. Unpaired electrons are tried where one of those states has a level for them. A listed state needn't be the defect's stable one anywhere in the gap, and at a high charge may include carriers that the host traps beside it. A defect that rebuilds its bonds in a way that wasn't calculated may cost less, which would make a limit too hopeful. No group was calculated as an interstitial. The supercell has 60 atoms, and its images lie 11.2 Å apart. There, at one mean-value k-point, away from Γ, VASP relaxed 243 defect structures with PBEsol, and then, with r²SCAN+rVV10, each defect's best at each charge that it held. A relaxation stops, often at its first step in the second functional, once it is predicted to gain under 4 meV more in the first or 8 meV in the second, and that gain is counted. One that runs out of steps may have up to 50 meV left. The size correction (after Kumagai and Oba) uses a static permittivity of 6.2 to 14.7 by axis.", "Aligned by the mean electrostatic potential, HSE06's valence-band top lies 0.34 eV below r²SCAN+rVV10's, and its conduction-band bottom 0.32 eV above r²SCAN+rVV10's, whose gap is 1.73 eV with the supercell's settings. The chemical potentials are bounded by the crystal's competing phases, calculated in our DFT code with r²SCAN+rVV10 at 0 K. Any lower form of its own formula is ignored.", "p-type limit: −0.07 eV, counted from the valence-band top into the gap, and so inside the band. Only with the Fermi level there would interstitial Ag (+), Sc on Ag (2+) and Se on Sc (+) cost nothing. By HSE06's edges that is too near the edge to tell whether p-type doping is hindered. This is in the growth that favours p-type doping most, with chemical potentials, counted from the elements at 0 K, of −0.48 eV for Ag, −5.34 eV for Sc, −0.13 eV for P and −0.04 eV for Se, in equilibrium with solid PSe from the Materials Project.", "In that growth, with the Fermi level at the valence-band top, the formation energies, in the order in which the donors would pin it, are 0.07 eV for interstitial Ag (+), 0.14 eV for Sc on Ag (2+), 0.07 eV for Se on Sc (+), 0.39 eV for interstitial Se (4+), 0.32 eV for interstitial Sc (3+), 0.42 eV for interstitial P (3+), 0.30 eV for P on Ag (2+), 0.46 eV for P on Sc (2+), 1.02 eV for interstitial Se (3+, spin 1/2), 0.34 eV for P on Sc (+, spin 1/2), 1.12 eV for Se on Ag (3+), 0.96 eV for Se on Ag (2+, spin 1/2), 1.11 eV for interstitial P (2+, spin 1/2), 1.18 eV for interstitial Se (2+), 1.21 eV for Ag on Sc (2+), 1.45 eV for interstitial Sc (2+, spin 1/2), 0.78 eV for Ag on Sc (+, spin 1/2), 2.36 eV for Sc on Se (3+), 0.82 eV for Se on Ag (+), 0.86 eV for Sc on Ag (+, spin 1/2), 3.57 eV for Sc on P (4+), 0.90 eV for Ag on Se (+), 1.08 eV for P on Ag (+, spin 1/2), 3.24 eV for Sc on P (3+, spin 1/2), 1.11 eV for interstitial Se (+, spin 1/2), 2.53 eV for Ag on P (2+), 1.35 eV for the P vacancy (+), 1.38 eV for interstitial P (+), 1.41 eV for Se on P (+), 3.17 eV for Sc on Se (2+, spin 1/2), 3.36 eV for Sc on P (2+, spin 1), 7.47 eV for the P₂Se₆ vacancy (4+), 2.13 eV for P on Se (+), 2.16 eV for Ag on P (+, spin 1/2), 3.05 eV for Sc on P (+, spin 1/2), 7.20 eV for the P₂Se₆ vacancy (2+), 3.63 eV for Sc on Se (+) and 6.87 eV for the P₂Se₆ vacancy (+, spin 1/2). Where a defect costs more at a greater charge, by these energies it never takes that charge with the Fermi level in the gap. Interstitial Ag (+) has 3 Se at 2.53 to 2.55 Å and 1 Ag at 2.83 Å, and one Ag atom has moved 1.4 Å away from it.", "n-type limit: not settled, since the whole cell rearranged around the Ag vacancy (3−) and Ag on Sc (4−), which might pin first. The structures that did settle put it at 0.98 eV or more, counted from the conduction-band bottom into the gap. With the Fermi level at that value, the Ag vacancy (−) costs nothing. This is with chemical potentials, counted from the elements at 0 K, of −0.07 eV for Ag, −4.54 eV for Sc, −0.04 eV for P and −0.27 eV for Se, in equilibrium with solid Ag₂PSe₃ from the Materials Project, solid Ag₃P₁₁ from the Materials Project and solid AgScSe₂ from the Materials Project.", "In that growth, with the Fermi level at the conduction-band bottom, the formation energies, in the order in which the acceptors would pin it, are −0.98 eV for the Ag vacancy (−), −1.68 eV for Ag on Sc (2−), −0.68 eV for Ag on Sc (−, spin 1/2), −1.63 eV for the Sc vacancy (3−), −0.80 eV for the Sc vacancy (2−, spin 1/2), −1.69 eV for the P vacancy (5−), −0.30 eV for P on Se (−), −0.82 eV for Se on Sc (3−), −0.93 eV for Sc on P (4−), −1.31 eV for the P vacancy (6−, spin 1/2), −0.85 eV for Ag on P (4−), −0.58 eV for P on Ag (4−), −0.26 eV for interstitial Ag (3−), −0.15 eV for Ag on P (3−, spin 1/2), 0.09 eV for the Se vacancy (2−), 0.30 eV for Se on P (3−), 0.37 eV for the P vacancy (3−), 0.34 eV for Sc on P (2−), 0.50 eV for Ag on P (2−, spin 1), 0.25 eV for interstitial P (−), 0.53 eV for interstitial Ag (2−, spin 1/2), 0.30 eV for Se on Ag (−), 0.60 eV for Se on P (2−, spin 1/2), 0.64 eV for Sc on Ag (2−, spin 1), 0.86 eV for P on Ag (2−), 0.88 eV for the P vacancy (2−, spin 1/2), 0.90 eV for P on Sc (2−), 0.91 eV for Se on Sc (2−, spin 1/2), 0.92 eV for interstitial Se (2−), 0.70 eV for P on Sc (−, spin 1/2), 0.97 eV for Se on Sc (−), 0.97 eV for Ag on Se (−), 1.01 eV for the Se vacancy (−, spin 1/2), 1.06 eV for Se on P (−), 1.16 eV for interstitial Se (−, spin 1/2), 1.17 eV for interstitial Ag (−), 1.18 eV for Sc on Ag (−, spin 1/2), 1.23 eV for the P vacancy (−), 1.49 eV for P on Ag (−, spin 1/2), 1.68 eV for Sc on P (−, spin 1/2), 1.71 eV for Ag on P (−, spin 1/2), 5.10 eV for the P₂Se₆ vacancy (2−) and 5.75 eV for the P₂Se₆ vacancy (−, spin 1/2). Where a defect costs more at a greater charge, by these energies it never takes that charge with the Fermi level in the gap. For the Se vacancy (4−), the P₂Se₆ vacancy (4−), a lower form of interstitial Ag (3−), interstitial P (3−), a lower form of interstitial Se (2−), interstitial Se (4−), Sc on Ag (4−), a lower form of Sc on P (4−), Sc on Se (−), Sc on Se (3−), Ag on Se (3−), P on Sc (4−), a lower form of P on Ag (4−), Se on Sc (5−), Se on Ag (3−), Se on P (5−) and Se on P (7−) there is only a rough estimate from PBEsol, by which each would pin the Fermi level later. Around the Ag vacancy (−), its 6 nearest Se (at first 2.89 Å away) move about 0.05 Å inwards.", "The Ag vacancy (+), the P vacancy (3+), the P vacancy (2+), the Se vacancy (2+), the Se vacancy (+), the P₂Se₆ vacancy (3+), interstitial Ag (3+), interstitial Ag (2+), interstitial P (5+), interstitial P (4+), Sc on Ag (4+), Sc on Ag (3+), Sc on Se (5+), Sc on Se (4+), Ag on Sc (4+), Ag on Sc (3+), Ag on P (4+), Ag on P (3+), Ag on Se (3+), Ag on Se (2+), P on Sc (4+), P on Sc (3+), P on Ag (4+), P on Ag (3+), P on Se (3+), P on Se (2+), Se on Sc (3+), Se on Sc (2+), Se on P (3+) and Se on P (2+) are left out, since each doesn't hold that charge here, and takes electrons from the valence band or from distant atoms. The P vacancy (4−), Sc on P (3−), P on Ag (3−), P on Se (3−) and P on Se (2−) are left out, since each doesn't hold that charge here, and gives electrons to the conduction band or to distant atoms. Whether a defect holds a charge was tested only in PBEsol or r²SCAN, so a state that is left out might be held with the Fermi level between r²SCAN's band edge and HSE06's. The p-type limit lies beyond r²SCAN's own band edge, so such a state could pin the Fermi level sooner. A hole or an electron in a wide orbital that is made of a band's own states is taken to move with that band's edge from r²SCAN to HSE06. The formation energies above include that change, which is 0.68 eV for interstitial Se (2+), 0.34 eV for interstitial Se (+, spin 1/2), 0.34 eV for interstitial Se (3+, spin 1/2), 0.68 eV for Sc on P (2+, spin 1), 1.36 eV for Sc on P (4+), 1.02 eV for Sc on P (3+, spin 1/2), 0.34 eV for Sc on P (+, spin 1/2), 1.36 eV for Ag on Sc (2+), 0.68 eV for Ag on Sc (+, spin 1/2), 0.68 eV for Ag on P (2+), 0.68 eV for P on Sc (2+), 0.34 eV for P on Sc (+, spin 1/2), 0.68 eV for P on Se (+), 0.68 eV for Se on Ag (3+), 0.34 eV for Se on Ag (2+, spin 1/2), 0.32 eV for the Se vacancy (−, spin 1/2), 0.63 eV for P on Sc (2−) and 0.34 eV for Se on Sc (2−, spin 1/2)."]}, "run_times": {"this_property": ["Our DFT code, r²SCAN single point, 2 runs (20 atoms): 22 s (32 k-points) and 36 s (108 k-points) on 4 vCPUs (AMD EPYC).", "Our DFT code, r²SCAN single point with band energies, 3 runs (20 atoms, 32 k-points): from 12 s (bands at 40 k-points) to 18 s (bands at 45 k-points) on 16 vCPUs (AMD EPYC), summing to 43 s.", "Our DFT code, r²SCAN single point with band energies (20 atoms, 48 k-points, bands at 4 k-points): 37 s on 4 vCPUs (AMD EPYC).", "Our DFT code, HSE06 single point with band energies (20 atoms, 32 k-points, bands at 3 k-points): 3.2 min on 16 vCPUs (AMD EPYC).", "Our DFT code, r²SCAN DFPT Γ-point phonons, permittivity and Born charges with their ground state (20 atoms, 48 k-points, further k-points of its own for the field's response): 2.1 min on 16 vCPUs (AMD EPYC).", "pydefect, finite-size charge corrections, 329 runs: 2 to 5 s each on 4 vCPUs, summing to 12 min.", "Its runs, timed or not, include those on the perfect crystal, and any on an element, but not those behind its hull of competing phases."]}}